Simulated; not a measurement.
{"formula": "SrPu2H8", "space_group": "C2/m", "property": "orbital make-up of the electronic states", "method": {"name": "r²SCAN, with Löwdin's projections of the states", "program": "our DFT code", "known_error": "In our tests on 61 crystals, our DFT code and VASP agreed within 0.05 eV on a centre and 1 point on a share nine times in ten, but another choice of orbitals often changes a share by 10 to 60% of itself, and typically moves a centre by 0.1 eV, or by 0.3 for an early metal's d and 0.7 for a metal's p."}, "notes": ["Our DFT code projects the states on free atoms' orbitals, made orthogonal by Löwdin's method, and our own script averages over energy, so counts and shares are approximate.", "A shell's centre is the mean energy of the middle 80% of its filled states, over all its element's atoms, and its marks are the means around their 10% and 90% points. Its count includes its share of the bonds, so a formally empty shell has one too.", "Energies are from the valence-band top, and states are counted down to −12 eV, or −17 for Pu 6d. A shell may have gaps between its marks, so its centre is a mean and needn't be a level. Weight in a distant band can pull a mark far out, and the centre too.", "In reality the 5f states of Pu are much changed by spin–orbit coupling and by correlation, which are left out, so their figures are only a rough guide.", "The shares of the highest filled and the lowest empty state are means over any states that are degenerate with them. Those within 0.3 eV can differ, since a flatter band nearby can outweigh that state.", "The rest of the states lies in shells that aren't named, such as most elements' outer s, or in no orbital, as between the atoms. Most metals' empty p shells aren't projected on, so their neighbours' counts and shares take in part of that weight.", "The empty d shell of Sr is projected on for the shares, and not for the counts.", "The d shells of Sr and Pu are wide enough to take in part of the neighbours' states, so their weight in the filled states can be too high.", "The remaining notes are on the crystal's structure and ground state.", "A partly filled 5f shell has several states in r²SCAN, and a calculation can end in one that is up to 0.1 eV per atom above the lowest, with another gap and another ranking of the magnetic orders. An order of the 5f electrons can distort a crystal far more here than it really does: in our tests it strained a cubic one by 3.5%.", "r²SCAN puts the filled 5f levels of plutonium too high and the empty ones too low, so the real gap may be much wider than r²SCAN's.", "With spin–orbit coupling a gap in r²SCAN is usually too narrow, so it needn't be nearer the real one than the gap without.", "r²SCAN can choose the wrong magnetic order, or give one to a crystal that really has none."], "caution": "The crystal's structure or ground state is in some doubt; see the notes after the results.", "values": {"filled_shells": {"Pu 6d": {"electrons_per_atom": 2.2, "centre_eV": -3.74, "lower_mark_eV": -5.0, "upper_mark_eV": -1.8}, "Pu 5f": {"electrons_per_atom": 5.3, "centre_eV": -0.77, "lower_mark_eV": -2.0, "upper_mark_eV": -0.1}, "H 1s": {"electrons_per_atom": 1.1, "centre_eV": -3.61, "lower_mark_eV": -5.4, "upper_mark_eV": -2.2}}, "shares_within_0.3_eV_of_the_valence_band_top_percent": {"Pu 5f": 90, "Pu 6d": 5, "H 1s": 3, "Sr 4d": 1, "the rest": 1}, "shares_within_0.3_eV_of_the_conduction_band_bottom_percent": {"Pu 5f": 88, "Pu 6d": 6, "H 1s": 3, "Sr 4d": 2, "the rest": 1}, "shares_of_the_highest_filled_state_percent": {"Pu 5f": 88, "Pu 6d": 7, "H 1s": 4, "Sr 4d": 1, "the rest": 1}, "shares_of_the_lowest_empty_state_percent": {"Pu 5f": 86, "Pu 6d": 6, "H 1s": 3, "Sr 4d": 3, "the rest": 1}}, "structure": {"cell": {"a": 12.599, "b": 3.784, "c": 5.584, "beta": 115.35}, "sites": [["Sr", "2a", 0, 0, 0], ["Pu", "4i", 0.3199, 0, 0.3374], ["H", "4i", 0.1566, 0, 0.4331], ["H", "4i", 0.1704, 0, 0.8993], ["H", "4i", 0.3215, 0, 0.7691], ["H", "4i", 0.4958, 0, 0.2957]], "relaxed_in": "r²SCAN", "starting_structure": "a guess, made by putting other elements into a known structure and scaling its cell"}, "ground_state": {"method": "r²SCAN", "program": "our DFT code", "energy_above_hull_meV_per_atom": 8, "magnetic_order": "antiferromagnetic"}, "notes_on_the_results": {"notes": ["The remaining notes are on the crystal's structure and ground state.", "The crystal's relaxation began in space group Immm with 11 atoms in the primitive cell, and didn't keep that symmetry.", "The ground state's moments on plutonium are the spins alone, without the orbital moments that spin–orbit coupling brings. The real moments on plutonium, and their order, may be quite different, or they may vanish.", "Against the structure on which the magnetic orders were first compared, the lowest one's relaxation strains the crystal by up to 4.5% and shifts atoms by up to 0.28 Å."]}, "run_times": {"this_property": ["Our DFT code, r²SCAN single point with density of states, 2 runs (44 atoms, 192 k-points, 1,125-point k-mesh for the density of states, spin-polarised): 27 to 29 min each on 16 vCPUs (Intel Xeon).", "Of these, the runs added for the analysis of the shells (methods run: r²SCAN) used 7.6 vCPU-hours.", "Of these, the runs added for the analysis of the band edges (methods run: r²SCAN) used 7.3 vCPU-hours.", "A calculation may also rest on runs that weren't added for it."]}}